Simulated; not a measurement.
{"formula": "MnF2", "space_group": "P4_2/mnm", "property": "the elastic constants, and the bulk, shear and Young's moduli, in a hybrid", "method": {"name": "small strains in a hybrid, starting from the crystal as relaxed in B3LYP", "program": "dft", "run_in": "B3LYP", "as_run": ["The DFT code strained the relaxed crystal in B3LYP. Its stresses aren't corrected for its coarse k-mesh, since r²SCAN may not hold this insulator's state."], "in_general": "The crystal is strained slightly along each independent direction, in the hybrid that relaxed it and its own magnetic order. Each cell's atoms are relaxed on a coarse k-mesh, and r²SCAN's change of stress on a fine one corrects for that, except in a magnetic or correlated insulator, or where a strain nearly closes r²SCAN's gap. The moduli are Hill's means at 0 K. The DFT code relaxes the crystal and each strained cell's atoms, and gives the stresses. Our own scripts combine them and fit the constants."}, "caution": "Some of these results are doubtful; see the notes after them.", "values": {"bulk_modulus_in_GPa": 88, "shear_modulus_in_GPa": 31, "Young's_modulus_in_GPa": 82}, "structure": {"cell": {"a": 4.934, "c": 3.321}, "sites": [["Mn", "2a", 0, 0, 0], ["F", "4f", 0.3042, 0.3042, 0]], "relaxed_in": "B3LYP", "starting_structure": "a measured one from the Crystallography Open Database"}, "notes_on_the_results": {"notes": ["The DFT code strained the relaxed crystal in B3LYP. Its stresses aren't corrected for its coarse k-mesh, since r²SCAN may not hold this insulator's state.", "Elastic constants in GPa (atoms relaxed under strains of about 1%, x along a and y in the plane of a and b): C₁₁ = 103, C₁₂ = 79.1, C₁₃ = 69.5, C₃₃ = 163, C₄₄ = 29.6, C₆₆ = 67.9.", "A polycrystal, by Hill's mean: bulk modulus 88.2 GPa, shear modulus 30.7 GPa, Young's modulus 82.4 GPa, Poisson's ratio 0.34. The crystal is so anisotropic that the mean is only a rough guide, since Reuss's and Voigt's bounds put the shear modulus between 25.9 and 35.5 GPa."]}, "run_times": {"this_calculation": ["B3LYP relaxation in a fixed cell for the elastic constants, 5 runs (6 atoms, 54 k-points, spin-polarised): from 10 s (1 step) to 3.3 min (6 steps) on 16 vCPUs (AMD EPYC), summing to 7.2 min."]}}